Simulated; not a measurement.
{"formula": "MgCN2", "space_group": "R-3m", "property": "effective masses", "method": {"name": "r²SCAN without spin–orbit coupling or phonons, as the bare bands' conductivity masses, averaged over each edge's carriers at 300 K", "program": "The DFT code and BoltzTraP2 26.3.1", "known_error": "In our tests against HSE06 with spin–orbit coupling, r²SCAN's mean masses were 8% off for the electrons of 12 semiconductors and 13% off for the holes of nine, which were mostly too light."}, "notes": ["A carrier's mass is the harmonic mean over directions.", "The distance to the next band is the least at one k-point, among the states within 0.1 eV of the edge.", "Coordinates of k are in the reciprocal axes of the conventional cell.", "The remaining notes are on the crystal's structure and ground state.", "The gap in r²SCAN is typically 20 to 30% too narrow, by our tests."], "caution": "The crystal's structure or ground state is in some doubt; see the notes after the results.", "values": {"electron_mass_mₑ": 0.95, "electron_masses_by_direction_mₑ": {"in the ab plane": 1.1, "along c": 0.77}, "electron_density_of_states_mass_mₑ": 2.2, "effective_density_of_conduction_states_at_300_K_per_cm3": 8.4e+19, "conduction_bottom_at": "zone-boundary point k = (0.5, 0, 0.5)", "distance_to_the_next_conduction_band_eV": 3.02, "hole_mass_mₑ": 1.6, "hole_masses_by_direction_mₑ": {"in the ab plane": 1.7, "along c": 1.4}, "hole_density_of_states_mass_mₑ": 3.2, "effective_density_of_valence_states_at_300_K_per_cm3": 1.5e+20, "valence_top_at": "zone-boundary point k = (0, 0, 1.5)", "distance_to_the_next_valence_band_eV": 0.0}, "structure": {"cell": {"a": 3.264, "c": 14.125}, "sites": [["Mg", "3a", 0, 0, 0], ["C", "3b", 0, 0, 0.5], ["N", "6c", 0, 0, 0.4134]], "relaxed_in": "r²SCAN", "starting_structure": "a calculated one from the Materials Project"}, "ground_state": {"method": "r²SCAN", "program": "dft", "energy_above_hull_meV_per_atom": 0, "magnetic_order": "none"}, "notes_on_the_results": {"notes": ["Two bands meet at the valence top.", "The remaining notes are on the crystal's structure and ground state.", "Learned potentials relaxed some other structures of this formula and put them higher, and DFT didn't calculate them, so one may still be lower."]}, "run_times": {"this_property": ["r²SCAN single point with band energies, 5 runs (4 atoms, 196 k-points): from 3 s (bands at 132 k-points) to 5 s (bands at 282 k-points) on 4 vCPUs, summing to 18 s.", "BoltzTraP2, band interpolation and Boltzmann transport (4 atoms, 3 bands, 630 irreducible k-points): 12 s on 4 vCPUs (Intel Xeon).", "Together these used 2.0 vCPU-minutes."]}}